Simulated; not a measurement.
{"formula": "Sc3VRu4", "space_group": "P4/mmm", "property": "electric field gradients and quadrupole couplings", "method": {"name": "r²SCAN", "program": "dft", "known_error": "In our tests on 74 crystals, 83 quadrupole couplings of various elements lay typically 10% from the measured ones, and within 25% four times in five, though small ones can be far off."}, "notes": ["The gradients are for atoms at rest. Vzz is the tensor's principal value of largest size. A coupling is the size of eQVzz/h, for the isotope's tabulated quadrupole moment Q (Stone, IAEA, INDC(NDS)-0833, 2021). A site's number counts its element's sites in the structure's order."], "caution": "Some of these results are doubtful; see the notes after them.", "structure": {"cell": {"a": 3.121, "c": 12.727}, "sites": [["Sc", "1a", 0, 0, 0], ["Sc", "2g", 0, 0, 0.2515], ["V", "1b", 0, 0, 0.5], ["Ru", "2h", 0.5, 0.5, 0.1285], ["Ru", "2h", 0.5, 0.5, 0.3894]], "relaxed_in": "r²SCAN", "starting_structure": "a calculated one from the Alexandria database"}, "values": {"sites": {"Sc1": {"Vzz_1e21_V_per_m2": null}, "Sc2": {"Vzz_1e21_V_per_m2": -0.11, "asymmetry": 0.0, "isotope": "45Sc", "quadrupole_coupling_size_MHz": 0.595, "highest_NQR_line_MHz": 0.128}, "V": {"Vzz_1e21_V_per_m2": -0.42, "asymmetry": 0.0, "Vzz_axis": "along c", "isotope": "51V", "quadrupole_coupling_size_MHz": 0.533, "highest_NQR_line_MHz": 0.114}, "Ru1": {"Vzz_1e21_V_per_m2": 1.03, "asymmetry": 0.0, "isotope": "101Ru", "quadrupole_coupling_size_MHz": 11.5, "highest_NQR_line_MHz": 3.45}, "Ru2": {"Vzz_1e21_V_per_m2": -3.08, "asymmetry": 0.0, "isotope": "101Ru", "quadrupole_coupling_size_MHz": 34.2, "highest_NQR_line_MHz": 10.3}}}, "ground_state": {"method": "r²SCAN", "program": "dft", "energy_above_hull_meV_per_atom": 9, "magnetic_order": "none"}, "notes_on_the_results": {"notes": ["In 10²¹ V/m², Vzz comes out as +0.14 (asymmetry 0.00) at Sc1. That isn't given as a value, since it changes much with the k-points.", "At V, a coarser mesh of k-points changes the gradient by 8%.", "By Löwdin's projections, V's d orbitals hold 3.75 electrons, and dxy + dx²−y² − (dxz + dyz)/2 − dz² is −0.01, with z along the axis of Vzz. These counts move charge from anions to cations, so they compare only between sites with like neighbours, and to about 0.03 electron. A positive imbalance makes Vzz more positive, but uneven p orbitals, which aren't counted, often outweigh it.", "At Sc2, Ru1 and Ru2, a coarser mesh of k-points may change the gradient by up to a quarter, or by 0.04 × 10²¹ V/m² where it is small."]}, "run_times": {"this_property": ["r²SCAN single point with electric field gradients (8 atoms, 3,136 k-points): 24 s on 16 vCPUs (AMD EPYC).", "r²SCAN single point with electric field gradients (8 atoms, 1,536 k-points): 23 s on 4 vCPUs (AMD EPYC).", "r²SCAN single point (8 atoms, 726 k-points): 20 s on 4 vCPUs (AMD EPYC).", "Together these used 9.3 vCPU-minutes."]}}